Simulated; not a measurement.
{"formula": "Sc2(CN2)3", "space_group": "C2/m", "property": "dielectric response", "method": {"name": "r²SCAN perturbation theory, at 0 K", "program": "dft", "known_error": "In our tests against measurements, in r²SCAN, electronic permittivities over 5, in transition metals' compounds, were typically 16% too high (12 crystals), and static ones under 20 in those compounds were 13% off (10, mostly measured at room temperature)."}, "notes": ["The indices and the reflectance, at normal incidence, hold well below the gap and above the vibrations, and the polarisability is by Clausius and Mossotti's relation. A single permittivity is a mean over directions, and the single index and the reflectance follow from the mean electronic permittivity. The principal indices are listed lowest first, and the birefringence is their spread.", "Tensors have x along a and y in the plane of a and b, and a Born tensor is that of the atom at its site's listed position, with a row for each direction of the field. An element's sites are numbered in the structure's order.", "The listed frequencies are harmonic, at Γ and transverse, with each degenerate set given once. Stability away from Γ wasn't calculated.", "The remaining notes are on the crystal's structure and ground state.", "The gap in r²SCAN is typically 20 to 30% too narrow, by our tests."], "caution": "Some of these results are doubtful; see the notes after them.", "values": {"static_permittivity": 14.6, "electronic_permittivity": 5.28, "ionic_permittivity": 9.35, "refractive_index": 2.3, "principal_refractive_indices": [1.929, 2.036, 2.825], "birefringence": 0.896, "reflectance_below_the_gap": 0.155, "electronic_polarisability_Å3_per_formula_unit": 16.9, "static_permittivity_tensor": [[11.3, 0, 0.4], [0, 9.81, 0], [0.4, 0, 22.7]], "electronic_permittivity_tensor": [[4.18, 0, 0.39], [0, 3.72, 0], [0.39, 0, 7.94]], "born_charges_e": [{"site": "Sc", "mean": 4.36, "tensor": [[3.77, 0, 0.32], [0, 3.59, 0], [0.12, 0, 5.72]]}, {"site": "C1", "mean": 2.08, "tensor": [[0.14, 0, 0.06], [0, 0.44, 0], [0.28, 0, 5.67]]}, {"site": "C2", "mean": 1.87, "tensor": [[0.48, 0, 0.45], [0, 0.11, 0], [0.45, 0, 5.02]]}, {"site": "N1", "mean": -2.56, "tensor": [[-1.84, 0, -0.3], [0, -0.79, 0], [-0.32, 0, -5.06]]}, {"site": "N2", "mean": -2.55, "tensor": [[-1.69, 0, -0.21], [0, -1.65, 0], [-0.25, 0, -4.3]]}, {"site": "N3", "mean": -2.16, "tensor": [[-0.78, 0, -0.3], [0, -1.48, 0], [-0.14, 0, -4.21]]}], "infrared_active_frequencies_cm-1": [179, 228, 244, 276, 319, 321, 356, 407, 616, 618, 674, 724, 1332, 2020, 2102], "permittivity_that_each_adds": [0.13, 0.55, 2.02, 1.29, 0.05, 3.91, 0.45, 0.18, 0.05, 0.15, 0.08, 0.03, 0.01, 0.05, 0.38], "other_optical_frequencies_cm-1": [158, 176, 209, 234, 282, 301, 314, 351, 362, 382, 663, 689, 1345, 1365, 2081], "highest_polar_longitudinal_frequency_cm-1": 2265}, "structure": {"cell": {"a": 13.624, "b": 3.507, "c": 5.061, "beta": 95.84}, "sites": [["Sc", "4i", 0.1331, 0, 0.5651], ["C", "2a", 0, 0, 0], ["C", "4i", 0.3287, 0, 0.9074], ["N", "4i", 0.0131, 0, 0.2424], ["N", "4i", 0.3087, 0, 0.6628], ["N", "4i", 0.3449, 0, 0.1455]], "relaxed_in": "r²SCAN", "starting_structure": "a calculated one from the Alexandria database"}, "ground_state": {"method": "r²SCAN", "program": "dft", "energy_above_hull_meV_per_atom": 66, "magnetic_order": "none"}, "notes_on_the_results": {"notes": ["The k-mesh may be coarse for the vibrations. It wasn't refined further, since a small error in their forces would change the static permittivity by under 4%.", "Of the 9.35 that the ions add to the mean permittivity, 3.91 comes from the vibration at 321 cm⁻¹ (kinetic energy 50% Sc and 41% N), 2.02 from that at 244 cm⁻¹ (54% Sc, 31% N and 16% C) and 1.29 from that at 276 cm⁻¹ (44% N, 30% Sc and 26% C). The lowest vibration that adds 0.1 or more is at 179 cm⁻¹ (73% N and 26% C), and adds 0.13. The polar vibrations' mean frequency, weighted by what each adds and taken over inverse squares, is 292 cm⁻¹.", "The lowest optical vibration's kinetic energy is 75% Sc and 20% N, and the highest one's 72% C and 27% N.", "The structure's symmetry forbids piezoelectricity.", "The remaining notes are on the crystal's structure and ground state.", "The crystal lies 66 meV per atom above another structure of this formula, one from the Materials Project in space group R-3c."]}, "run_times": {"this_property": ["r²SCAN DFPT Γ-point phonons, permittivity and Born charges with their ground state (11 atoms, 120 k-points, further k-points of its own for the field's response): 19 s on 16 vCPUs (AMD EPYC)."]}}